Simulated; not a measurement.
{"material": "amorphous SiO₂/largely crystalline HfO₂ with an oxide layer of 75% Pm and 25% W", "family": "dipole layers between amorphous silica and largely crystalline hafnia", "design": {"dopant": "W", "codopant": "Pm", "share": 75}, "added_cations_1e14_per_cm2": {"Pm": 5.44, "W": 1.81}, "method": "Learned potentials made this structure. NEP89 quenched the two films, and PET-MAD relaxed them, and then, with every mass set to 25 u, melted the middle of the stack at 5000 K, held it at 3200 K for 4.5 ps, cooled it to 1400 K in 9 ps and then to 100 K, and relaxed it. r²SCAN in our DFT code at 500 eV (PAW, Γ point, dipole correction) then relaxed it for up to 12 steps, towards 0.12 eV/Å. Atoms tagged 0 stayed where the potentials put them, and those tagged 2 moved as one body. The undoped stacks' and crystalline oxides' values were calculated beforehand in our DFT code, with the same PAW files. A threshold shift is the vacuum step of a blank, which is the same stack with a layer of HfO₂, less this stack's. The learned potential is poor for open 4f shells, so it melted La in place of Pm, and only the DFT relaxation tells the two apart. There Pm is trivalent, with its 4f electrons held in the core, so their levels are left out of the gap.", "check_against_measurements": "This method missed its check: for six elements, differences between mean shifts were 0.32 V off, where 0.25 was allowed and predicting no change gives 0.44. That supports a large change's direction, and not its size. The other quantities are unchecked. No measured shift was compared for Pm. No measured shift was compared for W.", "limits": "There is no silicon channel, gate metal or fixed charge, and the layer was put at the interface by hand. The potentials have no explicit long-range electrostatics. PET-MAD's energies favour large dipoles more than r²SCAN's do, so it probably exaggerates differences between layers. The slab's free faces can set its gap. The melt's height is fixed by an assumed volume for each oxide, which the added thickness mostly repeats.", "note": "This is one small glass. Its step scatters from glass to glass by 0.6 to 1.2 V, depending on the layer, so only the mean of many is a prediction. A state's shares are as our DFT code divides it among the atoms, and another division would give other shares.", "caution": "Some of these results are doubtful; see the notes after them.", "zero_of_the_shifts": "The blank only adds HfO₂ to HfO₂, which should shift nothing, yet its vacuum step lies 0.26 ± 0.05 V from that of the stack with no layer, for an unknown cause. So the zero of these shifts is unsure by about that much, and those from the blank were mostly more negative than the measured ones.", "threshold_shift_of_all_cells_V": {"mean": -0.418, "standard_error": 0.075, "cells": 128, "mean_from_the_stack_with_no_layer": -0.153}, "r2SCAN": {"vacuum_step_hafnia_less_silica_eV": -1.299, "slab_gap_eV": 3.143, "highest_filled_state_shares": {"O": 0.94, "Si": 0.03, "Hf": 0.0, "Pm": 0.02, "W": 0.0}, "lowest_empty_state_shares": {"O": 0.37, "Si": 0.01, "Hf": 0.01, "Pm": 0.03, "W": 0.58}, "threshold_shift_V": 0.333, "largest_force_left_eV_per_angstrom": 0.115, "dopants": {"Pm": {"effective_coordination_number": 5.45, "oxygen_bond_angstrom": 2.369, "share_of_its_oxygens_on_Si": 0.54, "share_of_its_oxygens_on_Hf": 0.38}, "W": {"effective_coordination_number": 4.55, "oxygen_bond_angstrom": 1.844, "share_of_its_oxygens_on_Si": 0.4, "share_of_its_oxygens_on_Hf": 0.2}}, "Si_O_Si_bridges": 40, "oxygens_on_one_Si": 16, "O_O_bonds": 0}, "HSE06_on_that_structure": {"vacuum_step_hafnia_less_silica_eV": -1.388, "slab_gap_eV": 4.288}, "structure_from_the_learned_potentials": {"cell_angstrom": [10.5, 10.5, 30.0], "elements": "O Si Si Si O O O Si O O O O O O O Si O O Si Si O O Si O O Si O O Si O Si O Si O Si O O O Si O O O O O Si Si O O O Si O O O O Si O O Si O O O O O Si O Si O Si Si Si O O O O Hf O O O Hf Hf O Hf O Hf Hf O O Hf O O O O Hf O O O O Hf Hf O O O Hf O O Hf O O O O Hf O Hf Hf O O Hf Hf Hf O O O O O O O O O Hf O O Hf Hf Hf Hf O O O O Hf O O O O O O O O O Pm Pm O O Pm Pm O O O O Pm O O W O Pm O W", "tags": "00010101100101010011101101110001011110000001000010010101011110101100010112121211111222221212111212222222112122211212121121221211112122121122211111111111111111111111111", "positions_angstrom": [[7.743, 0.365, 5.693], [9.655, 6.299, 8.311], [7.18, 1.645, 6.568], [9.428, 6.317, 11.48], [1.966, 5.513, 5.895], [2.48, 3.416, 9.828], [10.245, 7.582, 7.526], [2.649, 9.82, 10.428], [2.288, 0.888, 10.824], [6.762, 8.245, 5.498], [7.498, 1.3, 8.146], [2.907, 0.943, 17.49], [8.402, 5.485, 7.661], [0.614, 6.697, 15.715], [0.429, 5.288, 8.233], [2.118, 2.068, 16.582], [3.124, 0.401, 6.919], [3.268, 7.054, 7.657], [2.154, 6.889, 15.24], [4.384, 2.056, 14.59], [8.608, 7.213, 16.925], [9.973, 4.476, 5.941], [5.037, 6.467, 11.378], [5.773, 7.884, 11.673], [5.882, 6.712, 7.486], [1.044, 8.289, 12.754], [0.276, 6.959, 12.146], [6.945, 9.855, 10.223], [1.796, 0.036, 7.789], [5.55, 1.588, 6.368], [4.544, 6.226, 8.244], [1.812, 8.939, 11.484], [3.195, 3.532, 8.336], [9.328, 6.653, 9.878], [10.029, 3.222, 11.961], [2.849, 2.139, 15.104], [0.718, 3.262, 13.086], [1.057, 1.199, 8.684], [6.973, 10.341, 8.695], [4.412, 6.795, 5.359], [4.245, 4.676, 7.861], [9.366, 8.758, 5.507], [4.045, 2.17, 8.444], [4.873, 0.475, 14.731], [7.913, 9.271, 6.087], [8.308, 4.665, 6.264], [7.144, 5.593, 5.46], [2.264, 9.379, 8.834], [6.094, 5.318, 11.935], [2.872, 6.86, 6.079], [5.365, 10.351, 8.337], [4.838, 6.379, 9.782], [7.734, 9.245, 7.736], [4.239, 9.692, 10.696], [6.051, 6.814, 5.874], [0.168, 2.655, 10.58], [7.751, 3.126, 6.238], [5.736, 9.435, 11.258], [7.041, 3.655, 14.035], [0.74, 5.757, 18.885], [10.465, 9.267, 13.498], [1.903, 3.441, 7.324], [9.417, 4.701, 11.66], [0.908, 4.65, 6.8], [5.311, 2.833, 15.698], [6.339, 10.451, 14.127], [0.64, 10.018, 6.818], [0.274, 8.526, 6.327], [4.538, 0.976, 7.486], [1.511, 2.053, 9.983], [1.712, 7.989, 5.689], [3.524, 0.614, 20.464], [7.156, 3.966, 17.089], [2.185, 5.747, 22.82], [9.975, 2.226, 20.506], [10.158, 2.251, 22.613], [5.763, 9.767, 18.814], [2.186, 9.247, 22.823], [4.776, 2.21, 20.611], [4.741, 5.818, 20.486], [8.207, 6.79, 12.458], [9.864, 5.72, 20.506], [8.33, 9.29, 18.856], [3.652, 9.246, 24.22], [6.316, 0.503, 23.118], [7.432, 2.254, 22.821], [4.904, 5.752, 22.636], [6.316, 7.501, 23.119], [7.218, 1.155, 17.062], [4.947, 0.5, 24.593], [3.465, 7.479, 20.783], [7.762, 4.003, 24.637], [9.772, 9.194, 20.449], [3.577, 3.82, 20.348], [0.815, 4.062, 20.924], [7.429, 9.252, 22.823], [8.608, 5.484, 18.808], [3.652, 2.245, 24.22], [8.909, 2.251, 24.201], [10.201, 7.501, 24.568], [7.76, 0.504, 24.636], [10.157, 5.75, 22.613], [3.651, 5.746, 24.218], [4.904, 9.251, 22.637], [3.318, 5.84, 18.84], [1.966, 0.309, 19.222], [2.504, 7.495, 24.637], [8.786, 0.494, 20.692], [2.504, 3.996, 24.636], [4.947, 7.497, 24.594], [1.072, 0.496, 23.101], [8.749, 7.415, 20.46], [2.056, 7.476, 19.346], [1.072, 3.996, 23.098], [0.73, 9.161, 18.996], [2.503, 0.496, 24.641], [7.326, 3.922, 19.357], [8.909, 5.75, 24.201], [1.989, 4.112, 19.182], [0.639, 1.595, 16.253], [10.202, 3.998, 24.569], [5.972, 7.552, 20.817], [10.199, 0.501, 24.569], [4.947, 4.0, 24.594], [6.036, 4.023, 21.028], [4.905, 2.253, 22.637], [6.083, 0.477, 20.998], [6.042, 5.564, 18.978], [4.73, 9.227, 20.466], [6.682, 9.108, 14.925], [2.186, 2.245, 22.822], [7.516, 7.36, 18.564], [1.071, 7.497, 23.098], [8.908, 9.25, 24.201], [7.342, 0.575, 19.203], [7.431, 5.751, 22.822], [0.782, 7.44, 20.944], [8.617, 2.309, 18.964], [7.762, 7.501, 24.635], [6.316, 4.002, 23.119], [10.157, 9.251, 22.613], [1.059, 2.219, 19.15], [0.783, 0.435, 20.954], [8.99, 2.166, 12.522], [3.261, 9.096, 18.891], [5.996, 6.126, 14.583], [5.874, 7.487, 17.335], [3.626, 6.194, 12.031], [3.138, 7.565, 16.375], [4.723, 5.56, 16.733], [4.668, 9.351, 16.793], [8.987, 2.922, 15.609], [7.445, 1.08, 14.495], [2.827, 4.31, 12.911], [8.79, 7.956, 14.776], [8.776, 3.984, 20.835], [4.412, 2.707, 13.156], [2.308, 3.572, 17.252], [2.118, 7.813, 13.88], [10.112, 1.256, 14.208], [5.999, 2.294, 19.08], [2.917, 5.464, 14.967], [7.262, 2.53, 15.932], [6.114, 10.311, 12.55], [9.729, 5.101, 16.685], [8.645, 5.634, 14.626], [7.134, 5.327, 13.53]]}, "structure_after_r2SCAN": {"cell_angstrom": [10.5, 10.5, 30.0], "elements": "O Si Si Si O O O Si O O O O O O O Si O O Si Si O O Si O O Si O O Si O Si O Si O Si O O O Si O O O O O Si Si O O O Si O O O O Si O O Si O O O O O Si O Si O Si Si Si O O O O Hf O O O Hf Hf O Hf O Hf Hf O O Hf O O O O Hf O O O O Hf Hf O O O Hf O O Hf O O O O Hf O Hf Hf O O Hf Hf Hf O O O O O O O O O Hf O O Hf Hf Hf Hf O O O O Hf O O O O O O O O O Pm Pm O O Pm Pm O O O O Pm O O W O Pm O W", "tags": "00010101100101010011101101110001011110000001000010010101011110101100010112121211111222221212111212222222112122211212121121221211112122121122211111111111111111111111111", "positions_angstrom": [[7.743, 0.365, 5.693], [9.655, 6.299, 8.311], [7.18, 1.645, 6.568], [9.379, 6.347, 11.474], [1.966, 5.513, 5.895], [2.499, 3.418, 9.83], [10.245, 7.582, 7.526], [2.616, 9.851, 10.426], [2.214, 0.912, 10.834], [6.762, 8.245, 5.498], [7.498, 1.3, 8.146], [2.893, 0.734, 17.225], [8.402, 5.485, 7.661], [0.487, 6.673, 15.557], [0.429, 5.288, 8.233], [2.12, 1.887, 16.331], [3.124, 0.401, 6.919], [3.268, 7.054, 7.657], [2.046, 6.831, 15.145], [4.452, 1.957, 14.445], [8.475, 7.111, 16.743], [9.973, 4.476, 5.941], [4.972, 6.391, 11.375], [5.613, 7.85, 11.703], [5.882, 6.712, 7.486], [1.005, 8.322, 12.733], [0.206, 7.002, 12.167], [6.911, 9.772, 10.196], [1.796, 0.036, 7.789], [5.55, 1.588, 6.368], [4.544, 6.226, 8.244], [1.772, 8.958, 11.467], [3.195, 3.532, 8.336], [9.323, 6.664, 9.871], [9.999, 3.234, 11.848], [2.898, 2.055, 14.893], [0.712, 3.195, 12.953], [1.057, 1.199, 8.684], [6.973, 10.341, 8.695], [4.412, 6.795, 5.359], [4.245, 4.676, 7.861], [9.366, 8.758, 5.507], [4.045, 2.17, 8.444], [4.949, 0.377, 14.701], [7.913, 9.271, 6.087], [8.308, 4.665, 6.264], [7.144, 5.593, 5.46], [2.264, 9.379, 8.834], [6.135, 5.296, 11.812], [2.872, 6.86, 6.079], [5.365, 10.351, 8.337], [4.779, 6.402, 9.78], [7.734, 9.245, 7.736], [4.202, 9.745, 10.693], [6.051, 6.814, 5.874], [0.136, 2.792, 10.423], [7.751, 3.126, 6.238], [5.686, 9.386, 11.231], [7.107, 3.562, 13.858], [0.656, 5.571, 18.582], [10.416, 9.305, 13.475], [1.903, 3.441, 7.324], [9.356, 4.734, 11.688], [0.908, 4.65, 6.8], [5.357, 2.776, 15.538], [6.412, 10.349, 14.066], [0.64, 10.018, 6.818], [0.274, 8.526, 6.327], [4.538, 0.976, 7.486], [1.487, 2.089, 9.959], [1.712, 7.989, 5.689], [3.464, 0.475, 20.204], [7.204, 3.902, 16.904], [2.13, 5.585, 22.564], [9.928, 2.078, 20.26], [10.103, 2.09, 22.358], [5.669, 9.713, 18.539], [2.131, 9.086, 22.567], [4.716, 2.056, 20.358], [4.659, 5.647, 20.222], [8.144, 6.856, 12.417], [9.818, 5.58, 20.258], [8.235, 9.141, 18.666], [3.597, 9.084, 23.964], [6.261, 0.341, 22.863], [7.376, 2.092, 22.565], [4.848, 5.59, 22.38], [6.261, 7.339, 22.863], [7.246, 1.078, 16.86], [4.892, 0.338, 24.337], [3.415, 7.322, 20.496], [7.707, 3.841, 24.381], [9.716, 9.05, 20.198], [3.518, 3.662, 20.1], [0.77, 3.907, 20.67], [7.374, 9.091, 22.568], [8.518, 5.381, 18.622], [3.596, 2.084, 23.965], [8.853, 2.089, 23.945], [10.146, 7.34, 24.312], [7.705, 0.342, 24.38], [10.102, 5.589, 22.358], [3.595, 5.584, 23.962], [4.848, 9.09, 22.381], [3.242, 5.662, 18.59], [1.907, 0.149, 18.967], [2.448, 7.334, 24.381], [8.741, 0.355, 20.452], [2.449, 3.834, 24.38], [4.892, 7.336, 24.338], [1.017, 0.335, 22.846], [8.706, 7.276, 20.264], [2.009, 7.325, 19.039], [1.016, 3.834, 22.843], [0.661, 9.008, 18.725], [2.448, 0.334, 24.386], [7.278, 3.784, 19.14], [8.853, 5.588, 23.945], [1.932, 3.95, 18.922], [0.666, 1.383, 15.966], [10.147, 3.836, 24.313], [5.932, 7.403, 20.498], [10.144, 0.339, 24.313], [4.892, 3.838, 24.339], [5.979, 3.874, 20.787], [4.849, 2.091, 22.382], [6.03, 0.324, 20.75], [5.928, 5.366, 18.703], [4.679, 9.086, 20.196], [6.796, 9.006, 14.831], [2.131, 2.083, 22.567], [7.398, 7.234, 18.384], [1.016, 7.336, 22.843], [8.852, 9.089, 23.945], [7.294, 0.45, 18.959], [7.375, 5.59, 22.566], [0.753, 7.262, 20.667], [8.572, 2.183, 18.75], [7.706, 7.339, 24.38], [6.261, 3.84, 22.864], [10.102, 9.089, 22.358], [1.001, 2.048, 18.899], [0.735, 0.261, 20.703], [8.976, 2.125, 12.304], [3.207, 8.962, 18.654], [5.896, 5.915, 14.507], [5.714, 7.402, 17.194], [3.605, 5.978, 12.041], [2.997, 7.461, 16.339], [4.62, 5.536, 16.562], [4.54, 9.246, 16.632], [9.048, 2.878, 15.464], [7.524, 1.003, 14.338], [2.821, 4.125, 12.94], [8.834, 7.869, 14.627], [8.73, 3.843, 20.616], [4.468, 2.613, 13.011], [2.315, 3.36, 17.049], [2.092, 7.838, 13.843], [10.025, 1.208, 14.012], [5.948, 2.164, 18.843], [2.799, 5.402, 14.872], [7.307, 2.477, 15.756], [6.114, 10.254, 12.504], [9.585, 5.099, 16.534], [8.612, 5.603, 14.499], [7.113, 5.258, 13.426]]}, "notes_on_the_results": {"known_limit": "Where our DFT code holds a lanthanide's 4f shell in the core, it uses pslibrary's PAW files with an added f projector. That projector was set by agreement with VASP, so a repeat in VASP isn't wholly independent. "}, "run_times": ["melt and quench of 2 cells with the learned potential PET-MAD, 64 runs (167 atoms): 3,200 to 5,192 s each on 4 vCPUs (AMD EPYC, Intel Xeon).", "r²SCAN relaxation in our DFT code, 128 runs (167 atoms): 168 to 844 s each on 16 vCPUs (AMD EPYC, Intel Xeon).", "HSE06 single point in our DFT code, 4 runs (167 atoms): 476 to 1,114 s each on 16 vCPUs (AMD EPYC, Intel Xeon)."]}